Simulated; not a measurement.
{"formula": "C6H12K2MnN8O16", "space_group": "P-1", "property": "band gap and magnetic moments under pressure", "method": {"name": "r²SCAN+U+rVV10 (U = 1.7 eV on Mn), from cells of slightly less and more volume with the shape and atoms relaxed, at 0 K", "program": "dft", "known_error": "In our tests of r²SCAN on nine mostly stiff crystals without moments, the gap's dE/d ln V was on average 1.0 eV from the measured one and its dE/dP 7 meV per GPa, though a soft crystal's error per GPa can be many times that, and those tests say nothing of a magnet's slopes."}, "notes": ["The remaining notes are on the crystal's structure and ground state.", "In our tests on oxides of divalent Mn or Ni, the gap in r²SCAN with a U was mostly too narrow, by up to 1.8 eV.", "r²SCAN+U+rVV10 can choose the wrong magnetic order, or give one to a crystal that really has none."], "caution": "The crystal's structure or ground state is in some doubt; see the notes after the results.", "structure": {"cell": {"a": 7.233, "b": 8.001, "c": 8.282, "alpha": 85.65, "beta": 79.15, "gamma": 78.51}, "sites": [["K", "2i", 0.0307, 0.2472, 0.4701], ["Mn", "1a", 0, 0, 0], ["C", "2i", 0.1901, 0.5818, 0.0248], ["C", "2i", 0.2874, 0.6847, 0.9], ["C", "2i", 0.4127, 0.5522, 0.8051], ["O", "2i", -0.0036, 0.2081, 0.8141], ["O", "2i", 0.0036, 0.4724, 0.7361], ["O", "2i", 0.1507, 0.1215, 0.1432], ["O", "2i", 0.2416, 0.9398, 0.5316], ["O", "2i", 0.2648, 0.8462, 0.8814], ["O", "2i", 0.3407, 0.5625, 0.3922], ["O", "2i", 0.412, 0.2859, 0.3716], ["O", "2i", 0.4658, 0.934, 0.2252], ["N", "2i", 0.0586, 0.6333, 0.1619], ["N", "2i", 0.2544, 0.412, 0.0002], ["N", "2i", 0.3873, 0.3953, 0.8686], ["N", "2i", 0.4399, 0.4321, 0.3273], ["H", "2i", 0.1889, 0.231, 0.0965], ["H", "2i", 0.27, 0.0454, 0.1669], ["H", "2i", 0.3034, 0.9021, 0.6252], ["H", "2i", 0.3446, 0.9262, 0.4356], ["H", "2i", 0.4371, -0.0039, 0.81], ["H", "2i", 0.5204, 0.8151, 0.1926]], "relaxed_in": "r²SCAN+U+rVV10 (U = 1.7 eV on Mn)", "starting_structure": "a measured one from the Crystallography Open Database"}, "values": {"gap_slope_with_pressure_meV_per_GPa": -128, "gap_slope_with_log_volume_eV": 3.35, "least_direct_gap_slope_with_log_volume_eV": 3.29, "log_moment_slope_with_log_volume": -0.01, "hydrostatic_bulk_modulus_GPa": 26.2}, "ground_state": {"method": "r²SCAN+U+rVV10", "program": "dft", "energy_above_hull_meV_per_atom": 414, "band_gap_eV": 1.39, "magnetic_order": "ferromagnetic", "kind_of_order_is_decided_in_this_method": false}, "notes_on_the_results": {"notes": ["With 2% less and more volume (steps of 0.02 in ln V), and the shape and atoms relaxed, in the same magnetic order, the pressure changes by +0.56 and −0.49 GPa, which is a bulk modulus of 26.2 GPa. Each 1% of volume changes a by 0.47%, b by 0.12% and c by 0.51%, and the angles too.", "The r²SCAN+U+rVV10 gap changes by −71 meV when squeezed and by +64 meV when stretched, so dE/d ln V is 3.35 eV and dE/dP is −127.9 meV per GPa.", "The least direct gap changes by −69 meV when squeezed and by +62 meV when stretched, so its dE/d ln V is 3.29 eV and its dE/dP is −125.3 meV per GPa.", "The integral of the spin density's size, which is 0.11 μB per atom, changes by +0.03% when squeezed and by −0.03% when stretched, so d ln m/d ln V is −0.01. The net moment doesn't change.", "The remaining notes are on the crystal's structure and ground state.", "The magnetic order is undecided, since the lowest states are too close to rank with confidence. The spins lie 7.2 Å or more apart and hardly couple, so they would be paramagnetic at all but the lowest temperatures.", "The gap depends on the order: in r²SCAN+U+rVV10 and on the same k-points, another state, with opposed spins and no net moment, has a gap that is 0.07 eV wider."]}, "run_times": {"this_property": ["r²SCAN+U+rVV10 relaxation in a fixed cell, 9 runs (45 atoms, 90 k-points, spin-polarised): from 52 s (1 step) to 2.6 min (9 steps) on 16 vCPUs (AMD EPYC), summing to 18 min.", "r²SCAN+U+rVV10 single point with band energies, 3 runs (45 atoms, 90 k-points, bands at 50 k-points, spin-polarised): 51 to 59 s each on 16 vCPUs (AMD EPYC), summing to 2.8 min.", "Together these used 5.6 vCPU-hours."]}}